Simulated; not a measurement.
{"formula": "Ni2VS3", "space_group": "P2_1/m", "property": "relaxed structure and formation energy", "method": {"name": "r²SCAN+rVV10", "program": "dft", "known_error": "On layered crystals in our tests, it missed measured formation enthalpies by 0.08 eV per atom and volumes by 1.9% on average. Its competing phases and elements may have used any of our builds. Put on one zero, their energies agreed within 0.13 meV per atom in nine of ten, but about one magnetic run in fifty ended in another state."}, "notes": ["A learned potential took the relaxation's first steps, and DFT finished it. No distortion of lower symmetry was looked for, except any that an order of spins or orbitals brings, so the crystal may be unstable against one.", "The hull is built from a list of measured and predicted phases of these elements, in the same method. Most of those were relaxed by a learned potential and then loosely by DFT, which in a few left the potential's cell as it was.", "In our tests the cohesive energies of 22 transition metals missed by 0.4 eV per atom on average, and a compound carries its elements' errors in proportion.", "The states at the Fermi level are averaged over about 0.1 eV.", "A label such as Ni1 counts that element's sites, in the structure's order.", "The formation energy is relative to ferromagnetic fcc Ni, bcc V and orthorhombic S₈.", "Our list of phases has no other structure of this formula, so none was compared.", "Without a U, r²SCAN+rVV10 can turn an insulating sulfide or selenide with moments into a metal, as r²SCAN did GaV₄S₈ in our tests, though most such metals had no gap in HSE06 either."], "caution": "Some of these results are doubtful; see the notes after them.", "values": {"formation_energy_eV_per_atom": -0.693, "energy_above_hull_meV_per_atom": 113, "cohesive_energy_eV_per_atom": 4.69, "band_gap_eV": 0.0, "states_at_fermi_level_per_eV_per_atom": 0.46, "unenhanced_sommerfeld_coefficient_mJ_per_K2_per_mol_of_atoms": 1.09, "density_g_per_cm3": 4.55, "volume_Å3_per_atom": 16.07, "magnetic_order": "ferrimagnetic", "kind_of_order_is_decided_in_this_method": false, "net_moment_μB_per_formula_unit": 0.2, "dimensions_of_bonding": 2, "is_polar": false, "nearest_neighbours_Å": {"Ni–S": 2.18, "V–S": 2.24}, "neighbours": {"Ni1": "4 S (2 at 2.19, 1 at 2.23 and 1 at 2.39 Å), 2 Ni at 2.50 Å and 3 V (1 at 2.58 and 2 at 2.65 Å) [NiS₄ tetrahedron, angles 93 to 118°]", "Ni2": "4 S (2 at 2.18, 1 at 2.23 and 1 at 2.27 Å), 2 Ni at 2.48 Å and 2 V at 2.62 Å [NiS₄ tetrahedron, angles 102 to 112°]", "V": "5 S (1 at 2.24, 2 at 2.36 and 2 at 2.49 Å) and 5 Ni (1 at 2.58, 2 at 2.62 and 2 at 2.65 Å)", "S1": "3 Ni (2 at 2.18 and 1 at 2.27 Å) and 1 V at 2.24 Å", "S2": "3 Ni (2 at 2.19 and 1 at 2.39 Å) and 2 V at 2.49 Å", "S3": "2 Ni at 2.23 Å and 2 V at 2.36 Å"}, "shortest_distances_of_other_pairs_Å": {"V–V": 3.38}, "lowest_mixture_of_other_formulas": [{"formula": "V3S4", "space_group": "C2/m", "share_of_atoms": 0.389, "formation_energy_eV_per_atom": -1.323, "structure_is_from": "the Materials Project"}, {"formula": "NiS", "space_group": "P6_3/mmc", "share_of_atoms": 0.333, "formation_energy_eV_per_atom": -0.506}, {"formula": "Ni3S2", "space_group": "R32", "share_of_atoms": 0.278, "formation_energy_eV_per_atom": -0.445, "structure_is_from": "the Materials Project"}], "energy_above_that_mixture_meV_per_atom": 113}, "structure": {"cell": {"a": 6.41, "b": 3.385, "c": 9.054, "beta": 100.91}, "sites": [["Ni", "2e", 0.0749, 0.25, 0.423], ["Ni", "2e", 0.6008, 0.25, 0.0854], ["V", "2e", 0.2206, 0.25, 0.7086], ["S", "2e", 0.5583, 0.25, 0.8308], ["S", "2e", 0.7273, 0.25, 0.4823], ["S", "2e", 0.949, 0.25, 0.1761]], "relaxed_in": "r²SCAN+rVV10", "before_relaxation": {"source": "a calculated one from the Alexandria database", "space_group": "P2_1/m", "cell": {"a": 6.729, "b": 3.389, "c": 9.535, "beta": 105.14}, "sites": [["Ni", "2e", 0.0711, 0.25, 0.4294], ["Ni", "2e", 0.6018, 0.25, 0.0872], ["V", "2e", 0.2217, 0.25, 0.7081], ["S", "2e", 0.5521, 0.25, 0.8388], ["S", "2e", 0.7312, 0.25, 0.4713], ["S", "2e", 0.9429, 0.25, 0.1877]]}}, "notes_on_the_results": {"notes": ["Another order lies about as low in the rougher runs, and the net moment is small, so the kind of order isn't decided.", "Through its 4 S, Ni1 shares edges with 2 Ni and 3 V, and corners with 3 Ni (Ni–S–Ni 101 to 121°) and 2 V. Through its 4 S, Ni2 shares edges with 2 Ni and 2 V, and corners with 3 Ni (Ni–S–Ni 102 to 121°) and 1 V. Through its 5 S, V shares edges with 5 Ni and 2 V, and corners with 3 Ni.", "The strongest bonds, judged by their lengths, form layers, and the shortest contact between those is S–S at 3.44 Å.", "DFT often gives a metal weak moments that the real one lacks, so this one's may not be real."]}, "run_times": {"relaxation_and_ground_state": ["The learned potential PET-OMat, first guess at the structure, which DFT may not use (12 atoms): 16 s on 4 vCPUs (AMD EPYC).", "r²SCAN+rVV10 single point (12 atoms, 48 k-points, spin-polarised): 92 s on 4 vCPUs (AMD EPYC).", "r²SCAN+rVV10 single point, 3 runs (12 atoms, spin-polarised, light settings): from 49 s (192 k-points) to 2.1 min (252 k-points) on 16 vCPUs (AMD EPYC), summing to 4.6 min.", "r²SCAN+rVV10 relaxation, 8 runs: from 15 s (12 atoms, 480 k-points, 2 steps) to 69 s (24 atoms, 240 k-points, spin-polarised, 6 steps) on 16 vCPUs (AMD EPYC), summing to 4.3 min.", "r²SCAN+rVV10 single point, 51 runs (light settings): from 8 s (12 atoms, 252 k-points) to 30 s (24 atoms, 120 k-points, spin-polarised) on 16 vCPUs (AMD EPYC), summing to 16 min.", "r²SCAN+rVV10 single point with band energies (12 atoms, 480 k-points, bands at 318 k-points, spin-polarised): 40 s on 16 vCPUs (AMD EPYC).", "Together these used 6.8 vCPU-hours."]}}